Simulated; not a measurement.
{"material": "amorphous SiO₂/largely crystalline HfO₂ with an oxide layer of 75% Sc and 25% Be", "family": "dipole layers between amorphous silica and largely crystalline hafnia", "design": {"dopant": "Be", "codopant": "Sc", "share": 75}, "added_cations_1e14_per_cm2": {"Be": 1.81, "Sc": 5.44}, "method": "Learned potentials made this structure. NEP89 quenched the two films, and PET-MAD relaxed them, and then, with every mass set to 25 u, melted the middle of the stack at 5000 K, held it at 3200 K for 4.5 ps, cooled it to 1400 K in 9 ps and then to 100 K, and relaxed it. r²SCAN at 500 eV (PAW, Γ point, dipole correction) then relaxed it for up to 12 steps, towards 0.12 eV/Å. Atoms tagged 0 stayed where the potentials put them, and those tagged 2 moved as one body. The undoped stacks' and crystalline oxides' values were calculated beforehand in the DFT code, with the same PAW files. A threshold shift is the vacuum step of a blank, which is the same stack with a layer of HfO₂, less this stack's.", "check_against_measurements": "This method missed its check: for six elements, differences between mean shifts were 0.32 V off, where 0.25 was allowed and predicting no change gives 0.44. That supports a large change's direction, and not its size. The other quantities are unchecked. No measured shift was compared for Be. Measured with Sc alone, in other stacks: −0.05 V for a whole film of its oxide, with fixed charge taken out (Adachi et al., ECS Transactions 11(4), 157, 2007).", "limits": "There is no silicon channel, gate metal or fixed charge, and the layer was put at the interface by hand. The potentials have no explicit long-range electrostatics. PET-MAD's energies favour large dipoles more than r²SCAN's do, so it probably exaggerates differences between layers. The slab's free faces can set its gap. The melt's height is fixed by an assumed volume for each oxide, which the added thickness mostly repeats.", "note": "This is one small glass. Its step scatters from glass to glass by 0.6 to 1.2 V, depending on the layer, so only the mean of many is a prediction. A state's shares are as the DFT code divides it among the atoms, and another division would give other shares.", "zero_of_the_shifts": "The blank only adds HfO₂ to HfO₂, which should shift nothing, yet its vacuum step lies 0.26 ± 0.05 V from that of the stack with no layer, for an unknown cause. So the zero of these shifts is unsure by about that much, and those from the blank were mostly more negative than the measured ones. This layer's mean shift is negative from the blank and positive from the stack with no layer, so the calculation doesn't show which way it moves a threshold.", "threshold_shift_of_all_cells_V": {"mean": -0.103, "standard_error": 0.061, "cells": 128, "mean_from_the_stack_with_no_layer": 0.162}, "r2SCAN": {"vacuum_step_hafnia_less_silica_eV": -1.593, "slab_gap_eV": 4.01, "highest_filled_state_shares": {"O": 0.95, "Si": 0.02, "Hf": 0.01, "Sc": 0.02, "Be": 0.0}, "lowest_empty_state_shares": {"O": 0.39, "Si": 0.0, "Hf": 0.6, "Sc": 0.0, "Be": 0.01}, "threshold_shift_V": -0.229, "largest_force_left_eV_per_angstrom": 0.085, "dopants": {"Be": {"effective_coordination_number": 3.44, "oxygen_bond_angstrom": 1.615, "share_of_its_oxygens_on_Si": 0.0, "share_of_its_oxygens_on_Hf": 0.86}, "Sc": {"effective_coordination_number": 4.87, "oxygen_bond_angstrom": 2.074, "share_of_its_oxygens_on_Si": 0.31, "share_of_its_oxygens_on_Hf": 0.69}}, "Si_O_Si_bridges": 46, "oxygens_on_one_Si": 5, "O_O_bonds": 0}, "structure_from_the_learned_potentials": {"cell_angstrom": [10.5, 10.5, 28.0], "elements": "O O Si O O O O O O Si Si Si Si O O Si O Si O O O Si Si O O Si O O Si O O O O Si O Si Si O O Si O O O O O O O O Si O O O Si O O O O Si Si Si Si O Si Si O O O O O Si O O Hf O O Hf O Hf Hf O O O Hf Hf O O Hf O Hf O Hf O O O Hf O Hf O O O O O Hf O O O O O O O O O O O O O O O O Hf O O Hf Hf O O O Hf O O Hf Hf O O O Hf O O Hf Hf O Hf Hf Hf O Sc Sc O O O O O Sc Sc O O Be O Sc Be Sc O O", "tags": "1100100101001000111011101110101010011110011010010110010101100001001110102121212121212111222222121111122122221112111121111112112222112222122121221111111111111111111", "positions_angstrom": [[10.434, 2.562, 12.477], [4.423, 8.199, 9.663], [0.344, 5.976, 5.952], [9.718, 9.804, 5.14], [4.185, 2.638, 10.274], [4.152, 6.838, 7.638], [7.251, 0.693, 5.024], [9.468, 4.678, 10.903], [0.529, 8.757, 7.259], [6.79, 10.249, 11.099], [0.458, 9.596, 8.631], [3.5, 6.407, 6.211], [5.584, 5.313, 11.484], [6.832, 5.11, 6.502], [0.654, 3.058, 7.683], [5.507, 4.121, 6.37], [6.843, 10.399, 9.498], [9.422, 8.789, 11.069], [7.965, 5.637, 8.906], [6.113, 8.684, 7.644], [1.819, 2.426, 9.964], [5.17, 3.557, 9.45], [8.408, 5.827, 10.46], [4.323, 5.068, 5.755], [0.066, 8.924, 12.17], [2.404, 9.736, 10.801], [2.097, 3.485, 14.416], [5.189, 3.599, 7.878], [0.594, 2.099, 8.992], [5.562, 2.706, 5.498], [7.099, 5.818, 11.408], [8.28, 10.356, 7.228], [6.183, 1.088, 11.816], [6.818, 10.139, 7.911], [4.544, 0.043, 5.108], [2.978, 1.715, 10.924], [2.548, 1.973, 14.064], [5.903, 8.985, 11.555], [9.675, 9.343, 9.553], [5.759, 1.071, 5.661], [3.595, 9.379, 7.259], [4.678, 6.609, 11.994], [6.636, 3.044, 9.99], [9.48, 6.137, 6.881], [1.374, 0.87, 14.16], [8.721, 3.647, 7.232], [3.735, 7.748, 5.249], [1.709, 9.024, 9.538], [0.486, 8.895, 5.625], [9.736, 2.276, 9.895], [9.02, 7.259, 10.801], [1.92, 6.02, 6.429], [4.563, 8.34, 8.063], [8.083, 2.725, 12.055], [1.916, 9.595, 5.18], [4.977, 5.075, 10.009], [0.292, 7.362, 5.055], [4.621, 8.098, 11.247], [6.538, 2.659, 11.571], [8.717, 0.44, 5.756], [3.476, 9.358, 5.63], [0.119, 4.393, 5.473], [10.071, 3.192, 6.467], [9.49, 3.097, 11.272], [9.642, 1.796, 5.755], [0.574, 0.648, 8.255], [3.147, 8.625, 11.844], [3.608, 0.252, 10.377], [5.662, 3.872, 12.291], [8.234, 5.179, 7.369], [8.288, 9.877, 11.613], [5.866, 0.78, 7.258], [6.62, 5.927, 21.449], [6.724, 8.425, 19.008], [4.872, 7.041, 21.158], [8.452, 6.177, 15.011], [6.619, 4.554, 22.921], [2.83, 7.518, 16.952], [1.373, 3.264, 22.549], [4.89, 2.698, 17.854], [3.122, 4.555, 22.92], [8.55, 0.418, 17.22], [8.372, 8.514, 22.545], [3.204, 1.668, 17.394], [1.374, 9.769, 20.962], [10.042, 0.536, 19.327], [8.38, 4.517, 18.82], [10.193, 3.101, 15.934], [3.12, 5.927, 21.446], [3.121, 9.804, 22.921], [10.122, 0.681, 21.445], [10.121, 4.557, 22.922], [3.122, 2.114, 22.976], [6.622, 7.364, 22.974], [1.27, 9.789, 18.801], [1.373, 4.518, 20.965], [8.06, 9.835, 15.474], [8.4, 5.8, 17.269], [7.905, 2.883, 17.819], [9.055, 0.654, 14.3], [4.706, 7.53, 17.682], [8.37, 4.519, 20.966], [8.372, 3.263, 22.548], [10.109, 5.772, 19.286], [10.122, 2.116, 22.973], [3.121, 7.363, 22.971], [4.872, 1.792, 21.158], [10.122, 7.366, 22.973], [3.14, 8.874, 15.484], [10.368, 6.289, 15.605], [6.64, 0.476, 19.23], [8.37, 9.768, 20.961], [10.083, 8.478, 19.17], [10.233, 3.346, 18.861], [4.683, 0.068, 17.336], [1.251, 0.811, 17.366], [8.371, 7.043, 21.157], [2.841, 6.261, 15.286], [6.426, 5.381, 19.181], [6.437, 1.534, 17.492], [3.038, 0.627, 19.272], [2.124, 3.415, 17.405], [10.035, 1.897, 17.516], [6.621, 0.678, 21.448], [8.012, 8.091, 14.305], [3.348, 5.319, 19.341], [10.121, 9.807, 22.914], [1.373, 8.514, 22.545], [4.871, 9.765, 20.964], [1.373, 1.795, 21.158], [8.415, 9.588, 18.852], [1.474, 4.561, 18.896], [4.872, 4.516, 20.963], [6.622, 2.114, 22.974], [6.622, 9.805, 22.92], [4.872, 8.511, 22.547], [2.905, 8.552, 18.909], [8.371, 1.794, 21.157], [3.121, 0.678, 21.449], [10.159, 7.109, 17.597], [1.371, 7.044, 21.156], [4.822, 9.272, 18.893], [10.12, 5.929, 21.449], [4.872, 3.263, 22.547], [6.489, 6.402, 15.491], [6.633, 7.124, 17.392], [4.82, 10.086, 15.294], [6.312, 8.885, 16.062], [5.127, 8.432, 13.967], [3.593, 1.439, 15.29], [8.609, 8.377, 17.02], [1.47, 5.995, 17.53], [3.375, 7.648, 13.948], [9.28, 2.76, 14.186], [3.197, 1.99, 12.543], [1.052, 8.541, 17.143], [4.878, 4.895, 19.429], [1.506, 0.419, 11.418], [0.07, 0.336, 12.879], [6.358, 7.843, 14.78], [1.395, 4.74, 15.677], [8.529, 4.554, 14.026], [6.559, 0.843, 15.565]]}, "structure_after_r2SCAN": {"cell_angstrom": [10.5, 10.5, 28.0], "elements": "O O Si O O O O O O Si Si Si Si O O Si O Si O O O Si Si O O Si O O Si O O O O Si O Si Si O O Si O O O O O O O O Si O O O Si O O O O Si Si Si Si O Si Si O O O O O Si O O Hf O O Hf O Hf Hf O O O Hf Hf O O Hf O Hf O Hf O O O Hf O Hf O O O O O Hf O O O O O O O O O O O O O O O O Hf O O Hf Hf O O O Hf O O Hf Hf O O O Hf O O Hf Hf O Hf Hf Hf O Sc Sc O O O O O Sc Sc O O Be O Sc Be Sc O O", "tags": "1100100101001000111011101110101010011110011010010110010101100001001110102121212121212111222222121111122122221112111121111112112222112222122121221111111111111111111", "positions_angstrom": [[10.458, 2.7, 12.436], [4.404, 8.222, 9.66], [0.344, 5.976, 5.952], [9.718, 9.804, 5.14], [4.214, 2.665, 10.258], [4.152, 6.838, 7.638], [7.251, 0.693, 5.024], [9.47, 4.73, 10.828], [0.529, 8.757, 7.259], [6.808, 10.304, 11.08], [0.458, 9.596, 8.631], [3.5, 6.407, 6.211], [5.584, 5.373, 11.481], [6.832, 5.11, 6.502], [0.654, 3.058, 7.683], [5.507, 4.121, 6.37], [6.859, 10.448, 9.483], [9.439, 8.847, 11.089], [7.962, 5.699, 8.886], [6.113, 8.684, 7.644], [1.843, 2.454, 9.923], [5.18, 3.604, 9.448], [8.412, 5.897, 10.437], [4.323, 5.068, 5.755], [0.086, 9.034, 12.18], [2.412, 9.8, 10.802], [2.044, 3.727, 14.346], [5.189, 3.599, 7.878], [0.604, 2.1, 8.983], [5.562, 2.706, 5.498], [7.094, 5.887, 11.367], [8.28, 10.356, 7.228], [6.215, 1.147, 11.804], [6.818, 10.139, 7.911], [4.544, 0.043, 5.108], [2.988, 1.775, 10.912], [2.512, 2.214, 14.013], [5.934, 9.023, 11.497], [9.676, 9.344, 9.552], [5.759, 1.071, 5.661], [3.595, 9.379, 7.259], [4.705, 6.682, 12.009], [6.654, 3.117, 9.99], [9.48, 6.137, 6.881], [1.371, 1.081, 14.14], [8.721, 3.647, 7.232], [3.735, 7.748, 5.249], [1.714, 9.07, 9.554], [0.486, 8.895, 5.625], [9.748, 2.28, 9.889], [9.054, 7.302, 10.851], [1.92, 6.02, 6.429], [4.563, 8.34, 8.063], [8.1, 2.825, 12.042], [1.916, 9.595, 5.18], [4.96, 5.116, 10.015], [0.292, 7.362, 5.055], [4.632, 8.153, 11.239], [6.551, 2.726, 11.567], [8.717, 0.44, 5.756], [3.476, 9.358, 5.63], [0.119, 4.393, 5.473], [10.071, 3.192, 6.467], [9.498, 3.163, 11.223], [9.642, 1.796, 5.755], [0.574, 0.648, 8.255], [3.155, 8.687, 11.836], [3.629, 0.304, 10.397], [5.677, 3.936, 12.292], [8.234, 5.179, 7.369], [8.304, 9.947, 11.599], [5.866, 0.78, 7.258], [6.563, 6.352, 21.359], [6.687, 8.804, 18.932], [4.814, 7.466, 21.068], [8.402, 6.449, 14.928], [6.561, 4.979, 22.831], [2.792, 7.835, 16.924], [1.315, 3.688, 22.459], [4.849, 3.053, 17.722], [3.065, 4.98, 22.83], [8.489, 0.782, 17.139], [8.314, 8.939, 22.455], [3.167, 2.029, 17.308], [1.316, 10.194, 20.872], [9.984, 0.938, 19.248], [8.331, 4.891, 18.735], [10.163, 3.409, 15.855], [3.062, 6.352, 21.357], [3.063, 10.229, 22.831], [10.064, 1.106, 21.355], [10.064, 4.982, 22.832], [3.064, 2.538, 22.886], [6.564, 7.788, 22.884], [1.221, 10.163, 18.711], [1.315, 4.943, 20.875], [8.01, 10.149, 15.406], [8.358, 6.148, 17.176], [7.849, 3.25, 17.756], [9.063, 0.911, 14.24], [4.668, 7.885, 17.644], [8.312, 4.944, 20.876], [8.314, 3.688, 22.459], [10.045, 6.171, 19.208], [10.064, 2.54, 22.883], [3.063, 7.788, 22.882], [4.814, 2.217, 21.069], [10.064, 7.791, 22.883], [3.134, 9.142, 15.442], [10.313, 6.603, 15.522], [6.587, 0.87, 19.144], [8.312, 10.193, 20.871], [10.04, 8.871, 19.09], [10.176, 3.744, 18.766], [4.654, 0.421, 17.258], [1.193, 1.176, 17.294], [8.313, 7.468, 21.068], [2.816, 6.532, 15.269], [6.37, 5.784, 19.092], [6.387, 1.89, 17.376], [2.988, 1.034, 19.188], [2.09, 3.779, 17.341], [9.965, 2.256, 17.459], [6.563, 1.103, 21.359], [7.966, 8.396, 14.254], [3.292, 5.741, 19.236], [10.063, 10.232, 22.825], [1.315, 8.939, 22.455], [4.813, 10.19, 20.874], [1.315, 2.22, 21.068], [8.363, 9.968, 18.778], [1.418, 4.939, 18.813], [4.815, 4.941, 20.873], [6.564, 2.538, 22.885], [6.564, 10.23, 22.83], [4.814, 8.936, 22.458], [2.863, 8.948, 18.833], [8.313, 2.219, 21.068], [3.063, 1.103, 21.359], [10.108, 7.479, 17.507], [1.313, 7.468, 21.067], [4.791, 9.649, 18.818], [10.063, 6.354, 21.359], [4.815, 3.687, 22.457], [6.444, 6.722, 15.423], [6.58, 7.471, 17.313], [4.78, 10.39, 15.217], [6.267, 9.21, 16.008], [5.109, 8.737, 13.896], [3.566, 1.736, 15.237], [8.567, 8.746, 16.964], [1.392, 6.339, 17.44], [3.385, 7.889, 13.932], [9.275, 3.009, 14.112], [3.185, 2.154, 12.51], [1.022, 8.887, 17.069], [4.824, 5.342, 19.345], [1.538, 0.503, 11.425], [0.079, 0.482, 12.877], [6.345, 8.16, 14.715], [1.367, 5.04, 15.6], [8.489, 4.803, 13.974], [6.519, 1.164, 15.456]]}, "run_times": ["melt and quench of 2 cells with the learned potential PET-MAD, 64 runs (163 atoms): 2,626 to 5,977 s each on 4 vCPUs (AMD EPYC, Intel Xeon).", "r²SCAN relaxation, 128 runs (163 atoms): 97 to 1,027 s each on 16 vCPUs (AMD EPYC, Intel Xeon).", "HSE06 single point, 4 runs (163 atoms): 608 to 987 s each on 16 vCPUs (AMD EPYC, Intel Xeon)."]}